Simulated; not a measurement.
{"formula": "Sr2Ir3Zn2", "space_group": "C2/m", "property": "Mössbauer parameters", "of": {"nucleus": "193Ir"}, "method": {"name": "r²SCAN", "program": "dft", "known_error": "These runs use the DFT code's usual PAW data, as the ground state did."}, "notes": ["The hyperfine field rests on the calculated magnetic order, leaves out its orbital and dipolar parts, which can be as large, and isn't given as a value. It has hardly been tested at this nucleus, and may be several times off.", "Spin–orbit coupling is left out, which can move the gradients at and beside Ir. In our tests it moved some heavy elements' by next to nothing, and Bi's in Bi₂Se₃ by over half.", "The gradients are those of the magnetic state, whose order, uneven filling of the orbitals or slight distortion can give a site a gradient or an asymmetry that the structure's symmetry forbids.", "Where the asymmetry is near 1, the signs and Vzz's axis say little."], "caution": "The crystal's structure or ground state is in some doubt; see the notes after the results.", "structure": {"cell": {"a": 10.832, "b": 4.432, "c": 6.884, "beta": 121.22}, "sites": [["Sr", "4i", 0.3334, 0, 0.2211], ["Ir", "2a", 0, 0, 0], ["Ir", "4i", 0.0757, 0, 0.4162], ["Zn", "4i", 0.3621, 0, 0.7308]], "relaxed_in": "r²SCAN", "starting_structure": "a calculated one from the Alexandria database"}, "values": {"sites": {"Ir1": {"isomer_shift_mm_per_s": 1.07, "quadrupole_splitting_mm_per_s": -4.26, "Vzz_1e21_V_per_m2": -27.0, "asymmetry": 0.37, "Vzz_axis": "towards a neighbouring Ir", "contact_hyperfine_field_T": null}, "Ir2": {"isomer_shift_mm_per_s": 1.74, "quadrupole_splitting_mm_per_s": 1.76, "Vzz_1e21_V_per_m2": 10.2, "asymmetry": 0.85, "Vzz_axis": "at 32° to its shortest bond (to Ir)", "contact_hyperfine_field_T": null}}, "mean_isomer_shift_mm_per_s": 1.52}, "ground_state": {"method": "r²SCAN", "program": "dft", "energy_above_hull_meV_per_atom": 106, "magnetic_order": "antiferromagnetic", "kind_of_order_is_decided_in_this_method": false}, "notes_on_the_results": {"notes": ["The parameters are for atoms at rest. Velocities are for the γ ray of 73 keV. The splitting has the sign of eQVzz, for the ground level's tabulated quadrupole moment Q of +751 mb (Stone, IAEA, INDC(NDS)-0833, 2021). A site's number counts its element's sites in the structure's order.", "At Ir1 the calculation gives a contact hyperfine field of size 6.0 T.", "At Ir2 the calculation gives a contact hyperfine field of size 3.3 T.", "By Löwdin's projections in the DFT code, Ir1's d orbitals hold 8.16 electrons, and dxy + dx²−y² − (dxz + dyz)/2 − dz² is +0.43, with z along the axis of Vzz; Ir2's d orbitals hold 8.15 electrons, and dxy + dx²−y² − (dxz + dyz)/2 − dz² is +0.11, with z along the axis of Vzz. These counts move charge from anions to cations, so they compare only between sites with like neighbours, and to about 0.03 electron. A positive imbalance makes Vzz more positive, but uneven p orbitals, which aren't counted, often outweigh it.", "The isomer shift is against Ir metal, from the density at the nucleus by a straight line that is fitted to the measured shifts of 7 sites. So few sites make the known error itself unsure, and five of them are complex ions, which we calculated in salts of our own choice.", "The remaining notes are on the crystal's structure and ground state.", "The magnetic order is undecided, since the lowest states are too close to rank with confidence. DFT often gives a metal weak moments that the real one lacks, so this one's may not be real."]}, "run_times": {"this_property": ["r²SCAN single point with electric field gradients (14 atoms, 630 k-points, spin-polarised): 1.8 min on 16 vCPUs (Intel Xeon).", "r²SCAN single point with electric field gradients on a coarser k-mesh as a check (14 atoms, 320 k-points, spin-polarised): 62 s on 16 vCPUs (Intel Xeon).", "r²SCAN single point (14 atoms, 336 k-points, spin-polarised): 1.8 min on 16 vCPUs (AMD EPYC).", "Together these used 74 vCPU-minutes."]}}